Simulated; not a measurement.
{"formula": "BiCrS2", "space_group": "P2/c", "property": "electric field gradients and quadrupole couplings", "method": {"name": "r²SCAN", "program": "dft", "known_error": "In our tests on 74 crystals, none a known magnet or with a U, 83 quadrupole couplings lay typically 10% from the measured ones, but small ones can be far off, and in four salts with nearly degenerate d orbitals Fe's Mössbauer splittings were mostly 1.6 to 3 times too large."}, "notes": ["The gradients are for atoms at rest. Vzz is the tensor's principal value of largest size. A coupling is the size of eQVzz/h, for the isotope's tabulated quadrupole moment Q (Stone, IAEA, INDC(NDS)-0833, 2021, and for Bi arXiv:2503.19488). The gradients are calculated with harder PAW data than usual, which can change the gradients at elements other than Bi by about a tenth.", "Spin–orbit coupling is left out, which can move the gradients at and beside Bi. In our tests it moved some heavy elements' by next to nothing, and Bi's in Bi₂Se₃ by over half.", "The gradients are those of the magnetic state, whose order, uneven filling of the orbitals or slight distortion can give a site a gradient or an asymmetry that the structure's symmetry forbids. Where it makes a site's atoms differ, the largest is given. An NQR line leaves out the hyperfine field of that order, which would split it.", "The remaining notes are on the crystal's structure and ground state.", "Without a U, r²SCAN can turn an insulating sulfide or selenide with moments into a metal, as r²SCAN did GaV₄S₈ in our tests, though most such metals had no gap in HSE06 either.", "r²SCAN can give a metal moments that are too large, or that the real one lacks, and can choose the wrong order."], "caution": "Some of these results are doubtful; see the notes after them.", "structure": {"cell": {"a": 8.421, "b": 3.512, "c": 6.138, "beta": 104.26}, "sites": [["Bi", "2e", 0, 0.1898, 0.25], ["Cr", "2f", 0.5, 0.7493, 0.25], ["S", "4g", 0.3435, 0.2463, 0.3647]], "relaxed_in": "r²SCAN", "starting_structure": "a calculated one from the Alexandria database"}, "values": {"sites": {"Bi": {"Vzz_1e21_V_per_m2": 74.3, "asymmetry": 0.01, "Vzz_axis": "towards a neighbouring S", "isotope": "209Bi", "quadrupole_coupling_size_MHz": 758, "highest_NQR_line_MHz": 126}, "Cr": {"Vzz_1e21_V_per_m2": 1.13, "asymmetry": 0.1, "isotope": "53Cr", "quadrupole_coupling_size_MHz": 4.08, "highest_NQR_line_MHz": 2.04}, "S": {"Vzz_1e21_V_per_m2": 4.11, "asymmetry": 0.07, "isotope": "33S", "quadrupole_coupling_size_MHz": 6.89, "highest_NQR_line_MHz": 3.45}}}, "ground_state": {"method": "r²SCAN", "program": "dft", "energy_above_hull_meV_per_atom": 0, "magnetic_order": "ferromagnetic", "kind_of_order_is_decided_in_this_method": false}, "notes_on_the_results": {"notes": ["By Löwdin's projections, Bi's p orbital along the axis of Vzz holds 0.68 electrons, and the two across it 1.03 each on average. These counts move charge from anions to cations, so they compare only between sites with like neighbours, and to about 0.03 electron. In our tests such counts followed large changes of a gradient, but not always those of about 10%.", "At Cr and S, a coarser mesh of k-points may change the gradient by up to a quarter, or by 0.04 × 10²¹ V/m² where it is small.", "The remaining notes are on the crystal's structure and ground state.", "The crystal's relaxation began in space group C2/m with 8 atoms in the primitive cell, and didn't keep that symmetry.", "The magnetic order is undecided, since an order that lay near or below parallel spins in rougher runs has no final run on this structure."]}, "run_times": {"this_property": ["r²SCAN single point with electric field gradients (16 atoms, 630 k-points, spin-polarised, 800 eV cutoff): 6.3 min on 32 vCPUs (Intel Xeon).", "r²SCAN single point with electric field gradients (16 atoms, 280 k-points, spin-polarised, 800 eV cutoff): 3.0 min on 16 vCPUs (AMD EPYC).", "r²SCAN single point (16 atoms, 320 k-points, spin-polarised): 2.4 min on 16 vCPUs (AMD EPYC).", "Together these used 4.8 vCPU-hours."]}}